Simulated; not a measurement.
{"formula": "Ge7Si25", "space_group": "P1", "property": "point defect", "of": {"defect": "Sn on Ge's site", "site": ["Ge", "1a", 0.9951, 0.9949, 0.2534]}, "method": {"name": "r²SCAN supercell at one k-point, searched from several starting structures in PBEsol, corrected for its size, and set against HSE06's band edges", "program": "VASP 6.6.1, with our DFT code for the band edges and the permittivity, and pydefect 0.10.1 for the correction", "known_error": "This sort of defect wasn't checked systematically, but donors' levels deeper than 0.1 eV were 0.4 eV from measured ones on average, and anion vacancies' 0.6 eV; formation energies were 0.5 eV off for Schottky and Frenkel pairs, nearly all in halides, and a like calculation of neutral oxygen vacancies was 0.8 eV off."}, "notes": ["An electron that might trap itself beside it wasn't sought. Only the nearest neighbours are listed, so longer bonds may be left out."], "structure": {"cell": {"a": 6.721, "b": 6.722, "c": 15.523, "alpha": 90, "beta": 90, "gamma": 70.53}, "sites": [["Ge", "1a", 0, 0, 0], ["Ge", "1a", 0.0003, 0.5004, 0.1248], ["Ge", "1a", 0.3725, 0.873, 0.7513], ["Ge", "1a", 0.3789, 0.8723, 0.2521], ["Ge", "1a", 0.8712, 0.3775, 0.2544], ["Ge", "1a", 0.8729, 0.3722, 0.751], ["Ge", "1a", 0.9951, 0.9949, 0.2534], ["Si", "1a", -0.0001, 0.4999, 0.3804], ["Si", "1a", -0.0005, 0.4994, 0.625], ["Si", "1a", -0.0003, 0.4998, 0.8767], ["Si", "1a", 0.3733, 0.3736, 0.3782], ["Si", "1a", 0.373, 0.3732, 0.6259], ["Si", "1a", 0.3732, 0.3735, 0.8771], ["Si", "1a", 0.3729, 0.8734, 0.5022], ["Si", "1a", 0.3786, 0.8727, 0.0012], ["Si", "1a", 0.3792, 0.3729, 0.1258], ["Si", "1a", 0.4953, 0.4953, 0.2525], ["Si", "1a", 0.4949, 0.4948, 0.7514], ["Si", "1a", 0.5003, 0.0002, 0.1249], ["Si", "1a", 0.4998, -0.0002, 0.3795], ["Si", "1a", 0.4995, -0.0004, 0.625], ["Si", "1a", 0.4999, -0.0003, 0.8775], ["Si", "1a", 0.5, 0.4998, 0.0009], ["Si", "1a", 0.4995, 0.4995, 0.5021], ["Si", "1a", 0.8705, 0.8768, 0.1257], ["Si", "1a", 0.8716, 0.3773, 0.9991], ["Si", "1a", 0.8722, 0.8719, 0.3808], ["Si", "1a", 0.8722, 0.8718, 0.8747], ["Si", "1a", 0.8733, 0.3726, 0.5026], ["Si", "1a", 0.8728, 0.8726, 0.6259], ["Si", "1a", 0.9948, 0.9947, 0.7506], ["Si", "1a", 0.9995, 0.9994, 0.503]], "relaxed_in": "r²SCAN", "starting_structure": "a calculated one from the Open Quantum Materials Database"}, "values": {"host_band_gap_eV": 1.06, "stable_charges": [0], "transition_levels": [], "formation_energy_with_fermi_level_at_valence_band_top_eV": {"0": 0.53}, "formation_energy_with_fermi_level_in_mid_gap_eV": 0.53, "growth_for_these_energies": {"favours_the_defect": "most", "chemical_potentials_from_elements_at_0_K_eV": {"Sn": 0.0, "Ge": 0.0}, "in_equilibrium_with": ["the phases into which the crystal would decompose, in its place", "elemental Si", "elemental Sn"]}}, "ground_state": {"method": "r²SCAN", "program": "our DFT code", "energy_above_hull_meV_per_atom": 6, "magnetic_order": "none"}, "notes_on_the_results": {"notes": ["Charges from +2 to −2 were calculated, in a supercell of 96 atoms whose images lie 11.0 Å apart. There, at one mean-value k-point, away from Γ, VASP relaxed 15 defect structures with PBEsol, and then, with r²SCAN, the best at each charge that the defect held. A relaxation stops, often at its first step in the second functional, once it is predicted to gain under 4 meV more in the first or 8 meV in the second, and that gain is counted. One that runs out of steps may have up to 50 meV left. The size correction (after Kumagai and Oba) uses a static permittivity of 12.3. Of three sites it is on the one that is lowest at a charge of 0, by 0.00 and 0.03 eV in PBEsol. Its other charges were started only there, and on another site its levels may differ. Of the seven sites that Ge has, only three were calculated.", "Aligned by the mean electrostatic potential, HSE06's valence-band top lies 0.23 eV below r²SCAN's, and its conduction-band bottom 0.11 eV above r²SCAN's, whose gap is 0.72 eV with the supercell's settings. Unless it is said below, a deep level stays put while those edges move, so its depth changes by that edge's shift.", "The defect is neutral at every Fermi level, with no level in the gap.", "At a charge of 0, it has 2 Si at 2.54 Å and 2 Ge at 2.57 Å, where Ge had 2 Si at 2.39 Å and 2 Ge at 2.43 Å.", "These energies put the crystal 6 meV per atom above its competing phases of other formulas, which is within the functional's error, so it is taken as level with them, which narrows the chemical potentials' range or fixes them.", "The remaining notes are on the crystal's structure and ground state.", "At its size, the gap in r²SCAN is typically 20 to 40% too narrow, by our tests, and can be under half the real one."]}, "run_times": {"this_property": ["Our DFT code, r²SCAN single point (32 atoms, 18 k-points): 12 s on 16 vCPUs (AMD EPYC).", "Our DFT code, HSE06 single point with band energies (32 atoms, 18 k-points, bands at 4 k-points): 5.1 min on 32 vCPUs (AMD EPYC).", "Our DFT code, r²SCAN single point with band energies (32 atoms, 40 k-points, bands at 4 k-points): 24 s on 16 vCPUs (AMD EPYC).", "Our DFT code, r²SCAN DFPT Γ-point phonons, permittivity and Born charges with their ground state (32 atoms, 32 k-points, 147-point k-mesh for the density and further k-points of its own for the field's response): 22 min on 16 vCPUs (AMD EPYC).", "pydefect, finite-size charge corrections, 12 runs: 3 to 4 s each on 4 vCPUs (AMD EPYC), summing to 37 s.", "Its runs, timed or not, include those on the perfect crystal, and any on an element, but not those behind its hull of competing phases."]}}